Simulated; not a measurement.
{"series": "H2O* + O* → 2 OH* on CoAl(110)", "what_changes": "the layer that covers the face", "about": "These values are gathered from the members' own records, and the series may have further members that aren't given here. A pair of members is compared in the methods that have both. The methods disagree on it if two put it in opposite orders, each by more than any stated margin, and it's otherwise too close to tell if one is within that margin. Signs are counted likewise. A percentage is null where the mean size is within the margin. Agreement between methods doesn't show that they're right.", "quantities": [{"quantity": "the top above the reactants, in eV", "methods_and_checks": ["Plane-wave PAW DFT. rev-vdW-DF2 made the structures and vibrations, from starts that learned potentials proposed, and r²SCAN+rVV10, optB88-vdW and RPBE are single points on those structures. optB88-vdW is close kin to rev-vdW-DF2, so their agreement shows little. RPBE has no dispersion, so it binds large fragments too weakly, to the slab and to each other. A star marks what is adsorbed. Energies are electronic, with no zero-point energy unless they say so. PET-MAD ran with D3 dispersion. A covered cell keeps its whole layer, and no barrier to getting through that is counted. Against 15 barriers of small molecules on Ru, Rh, Ir and NiAl, derived from measurements (three are those of functionals that match molecular beams, one of them RPBE), the mean absolute error was 0.41 eV (46% of the mean size) in rev-vdW-DF2, 0.50 (55%) in r²SCAN+rVV10, 0.35 (39%) in optB88-vdW and 0.16 (18%) in RPBE. On average rev-vdW-DF2 put the 7 from the gas 0.56 eV (77%) too low, the 5 splittings on the surface 0.29 eV (31%) too low and the 3 recombinations 0.28 eV (22%) too high. In rev-vdW-DF2, 29 differences between them of over 0.2 eV (0.87 on average) were 58% off, and 86% had the right sign. So rev-vdW-DF2 missed our pass mark (0.2 eV and 25%, with differences under 50% off and 85% right in sign). RPBE met it. Trends between faces are barely tested. No measured case had a halogen, a precursor or a large ligand, or was on Mo or a silicide. That check is of clean faces. Among spectators only two values were checked, water's binding among O on Ru and CO's barrier to burning among O on Rh (with 0.44 of a layer, against the measured 0.5), and the mean absolute error was 0.18 eV (20% of the mean size) in rev-vdW-DF2, 0.33 (37%) in r²SCAN+rVV10, 0.18 (21%) in optB88-vdW and 0.27 (30%) in RPBE. These are too few for a pass."], "members": [{"member": "none", "rev-vdW-DF2": -0.09, "r²SCAN+rVV10": -0.09, "optB88-vdW": -0.06, "RPBE": 0.04}, {"member": "AlCl*, 6 in the cell, or 6.6 a nm²", "note": "Its own record lists doubts.", "rev-vdW-DF2": 0.19, "r²SCAN+rVV10": 0.38, "optB88-vdW": 0.19, "RPBE": 0.31}], "agreement": {"margin": 0.05, "all methods but RPBE": {"on_each_member's_sign": {"agree": 2, "disagree": 0}, "on_each_pair's_order": {"agree": 1, "disagree": 0}}, "all methods": {"on_each_member's_sign": {"agree": 1, "disagree": 0, "too_close_to_tell": 1}, "on_each_pair's_order": {"agree": 1, "disagree": 0}}, "r²SCAN+rVV10 against rev-vdW-DF2": {"on_each_member's_sign": {"agree": 2, "disagree": 0}, "on_each_pair's_order": {"agree": 1, "disagree": 0}, "mean_difference": 0.095, "mean_absolute_difference_as_percent_of_the_mean_size": 67.9, "mean_absolute_difference_in_changes_between_members_as_percent_of_their_mean_size": 67.9}, "optB88-vdW against rev-vdW-DF2": {"on_each_member's_sign": {"agree": 2, "disagree": 0}, "on_each_pair's_order": {"agree": 1, "disagree": 0}, "mean_difference": 0.015, "mean_absolute_difference_as_percent_of_the_mean_size": 10.7, "mean_absolute_difference_in_changes_between_members_as_percent_of_their_mean_size": 10.7}, "RPBE against rev-vdW-DF2": {"on_each_member's_sign": {"agree": 1, "disagree": 0, "too_close_to_tell": 1}, "on_each_pair's_order": {"agree": 1, "disagree": 0}, "mean_difference": 0.125, "mean_absolute_difference_as_percent_of_the_mean_size": 89.3, "mean_absolute_difference_in_changes_between_members_as_percent_of_their_mean_size": 3.6}}}]}